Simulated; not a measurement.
{"formula": "Y3GaN", "space_group": "Pm-3m", "property": "relaxed structure and formation energy", "method": {"name": "r²SCAN", "program": "dft", "known_error": "On compounds other than oxides and halides in our tests, it missed measured formation enthalpies by 0.06 eV per atom and volumes by 1.6% on average. Its competing phases and elements may have used one too. Put on one zero, their energies agreed within 0.13 meV per atom in nine of ten, but about one magnetic run in fifty ended in another state."}, "notes": ["A learned potential took the relaxation's first steps, and DFT finished it. No distortion of lower symmetry was looked for, except any that an order of spins or orbitals brings, so the crystal may be unstable against one.", "The hull is built from a list of measured and predicted phases of these elements, in the same method. Most of those were relaxed by a learned potential and then loosely by DFT, which in a few left the potential's cell as it was.", "In our tests the cohesive energies of 22 transition metals missed by 0.4 eV per atom on average, and a compound carries its elements' errors in proportion.", "The states at the Fermi level are averaged over about 0.1 eV.", "The formation energy is relative to hcp Y (ferromagnetic in r²SCAN, unlike the real metal; the moments lower it by about 40 meV per atom), α-Ga and N₂ molecules.", "Our list of phases has no other structure of this formula, so none was compared."], "values": {"formation_energy_eV_per_atom": -1.125, "energy_above_hull_meV_per_atom": 0, "cohesive_energy_eV_per_atom": 5.12, "band_gap_eV": 0.0, "states_at_fermi_level_per_eV_per_atom": 0.37, "unenhanced_sommerfeld_coefficient_mJ_per_K2_per_mol_of_atoms": 0.87, "density_g_per_cm3": 5.48, "volume_Å3_per_atom": 21.25, "magnetic_order": "none", "dimensions_of_bonding": 3, "is_polar": false, "nearest_neighbours_Å": {"Y–N": 2.37, "Y–Ga": 3.35}, "neighbours": {"Y": "2 N at 2.37 Å (180° apart), 8 Y at 3.35 Å and 4 Ga at 3.35 Å", "Ga": "12 Y at 3.35 Å [cuboctahedron]", "N": "6 Y at 2.37 Å [NY₆ octahedron]"}, "lowest_mixture_of_other_formulas": [{"formula": "Y3Ga2", "space_group": "I4/mcm", "share_of_atoms": 0.5, "formation_energy_eV_per_atom": -0.653, "structure_is_from": "the Materials Project"}, {"formula": "YN", "space_group": "Fm-3m", "share_of_atoms": 0.4, "formation_energy_eV_per_atom": -1.959, "structure_is_from": "the Materials Project"}, {"formula": "Y", "share_of_atoms": 0.1}], "energy_above_that_mixture_meV_per_atom": -15}, "structure": {"cell": {"a": 4.737}, "sites": [["Y", "3c", 0, 0.5, 0.5], ["Ga", "1a", 0, 0, 0], ["N", "1b", 0.5, 0.5, 0.5]], "relaxed_in": "r²SCAN", "before_relaxation": {"source": "a calculated one, made by putting other elements into a structure from the Materials Project or the Crystallography Open Database and relaxing it with the learned potential PET-OMat", "space_group": "Pm-3m", "cell": {"a": 4.749}, "sites": [["Y", "3c", 0, 0.5, 0.5], ["Ga", "1a", 0, 0, 0], ["N", "1b", 0.5, 0.5, 0.5]]}}, "notes_on_the_results": {"notes": ["No lower state came from starting with parallel spins."]}, "run_times": {"relaxation_and_ground_state": ["r²SCAN single point, 5 runs (5 atoms): from 4 s (500 k-points, light settings) to 7 s (5×5×5 k-mesh, spin-polarised) on 4 vCPUs (AMD EPYC), summing to 27 s.", "r²SCAN relaxation (5 atoms, 500 k-points, 4 steps): 8 s on 4 vCPUs (AMD EPYC).", "r²SCAN single point with band energies (5 atoms, 500 k-points, bands at 85 k-points): 5 s on 4 vCPUs (AMD EPYC).", "Together these used 2.7 vCPU-minutes."]}}